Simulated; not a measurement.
{"formula": "CsAg2VSe4", "space_group": "Ama2", "property": "relaxed structure and formation energy", "method": {"name": "r²SCAN+rVV10", "program": "dft"}, "notes": ["A learned potential took the relaxation's first steps, and DFT finished it. No distortion of lower symmetry was looked for, except any that an order of spins or orbitals brings, so the crystal may be unstable against one.", "The hull is built from a list of measured and predicted phases of these elements, in the same method. Most of those were relaxed by a learned potential and then loosely by DFT, which in a few left the potential's cell as it was.", "In our tests the cohesive energies of 22 transition metals missed by 0.4 eV per atom on average, and a compound carries its elements' errors in proportion.", "A label such as Ag1 counts that element's sites, in the structure's order.", "The formation energy is relative to bcc Cs, fcc Ag, bcc V and trigonal Se.", "Our list of phases has no other structure of this formula, so none was compared.", "r²SCAN+rVV10 puts Cu's and Ag's filled d levels too high, so such a compound's gap is typically 0.6 to 1.1 eV too narrow, and can close."], "structure": {"cell": {"a": 7.899, "b": 19.527, "c": 6.031}, "sites": [["Cs", "4b", 0.25, 0.1799, 0], ["Ag", "4a", 0, 0, 0.3162], ["Ag", "4b", 0.25, 0.3867, 0.2488], ["V", "4b", 0.25, 0.3864, 0.7498], ["Se", "4b", 0.25, 0.2897, 0.5379], ["Se", "4b", 0.25, 0.4866, 0.5308], ["Se", "8c", 0.0046, 0.3768, 0.966]], "relaxed_in": "r²SCAN+rVV10", "before_relaxation": {"source": "a guess, made by putting other elements into another crystal's structure, and relaxing or resizing it with learned potentials", "space_group": "Ama2", "cell": {"a": 8.145, "b": 20.22, "c": 6.01}, "sites": [["Cs", "4b", 0.25, 0.1772, 0], ["Ag", "4a", 0, 0, 0.3006], ["Ag", "4b", 0.25, 0.388, 0.25], ["V", "4b", 0.25, 0.3902, 0.7507], ["Se", "4b", 0.25, 0.2952, 0.5453], ["Se", "4b", 0.25, 0.4869, 0.527], ["Se", "8c", 0.0104, 0.3827, 0.9657]]}}, "values": {"formation_energy_eV_per_atom": -0.72, "energy_above_hull_meV_per_atom": 3, "cohesive_energy_eV_per_atom": 3.58, "band_gap_eV": 0.95, "gap_is_direct": false, "least_direct_gap_eV": 1.13, "density_g_per_cm3": 5.11, "volume_Å3_per_atom": 29.07, "magnetic_order": "none", "dimensions_of_bonding": 3, "is_polar": true, "nearest_neighbours_Å": {"V–Se": 2.28, "Ag–Se": 2.57, "Cs–Se": 3.52}, "neighbours": {"Cs": "11 Se at 3.52 to 4.31 Å, 3 V (1 at 4.31 and 2 at 4.42 Å) and 5 Ag (1 at 4.31, 2 at 4.43 and 2 at 4.46 Å) [2 more Se at 5.12 Å]", "Ag1 and Ag2": "4 Se at 2.57 to 2.63 Å and 2 V at 3.00 to 3.02 Å [AgSe₄, with angles of 96 to 139°]", "V": "4 Se (1 at 2.28, 2 at 2.34 and 1 at 2.36 Å) and 4 Ag (2 at 3.00, 1 at 3.01 and 1 at 3.02 Å) [VSe₄ tetrahedron, angles 104 to 112°]", "Se1": "1 V at 2.28 Å, 1 Ag at 2.58 Å (V–Se–Ag 77°) and 4 Cs (1 at 3.52, 1 at 3.89 and 2 at 4.00 Å)", "Se2": "1 V at 2.36 Å, 3 Ag (1 at 2.59 and 2 at 2.63 Å) and 1 Cs at 3.78 Å", "Se3": "1 V at 2.34 Å, 2 Ag at 2.57 and 2.59 Å and 3 Cs (1 at 3.63, 1 at 3.95 and 1 at 4.31 Å)"}, "shortest_distances_of_other_pairs_Å": {"Ag–Ag": 3.95}, "lowest_mixture_of_other_formulas": [{"formula": "Cs2AgVSe4", "space_group": "Fddd", "share_of_atoms": 0.5, "formation_energy_eV_per_atom": -1.049, "structure_is_by_analogy": true}, {"formula": "Ag2Se", "space_group": "P2_12_12_1", "share_of_atoms": 0.225, "formation_energy_eV_per_atom": -0.125, "structure_is_from": "the Materials Project"}, {"formula": "V5Se8", "space_group": "C2/m", "share_of_atoms": 0.163, "formation_energy_eV_per_atom": -0.987, "structure_is_from": "the Materials Project"}, {"formula": "AgSe2", "space_group": "Pa-3", "share_of_atoms": 0.113, "formation_energy_eV_per_atom": -0.088, "structure_is_by_analogy": true}], "energy_above_that_mixture_meV_per_atom": 3}, "notes_on_the_results": {"notes": ["Through its 4 Se, Ag1 shares edges with 2 V, and corners with 6 Ag (Ag–Se–Ag 97 to 120°). Through its 4 Se, Ag2 shares edges with 2 V, and corners with 4 Ag (Ag–Se–Ag 100 to 120°). Through its 4 Se, V shares edges with 4 Ag. That count leaves out Cs.", "No lower state came from starting with parallel spins.", "The band gap is indirect, from a point near k = (0.22, 0.5, 0.5) to Γ. The least direct gap lies at a point near k = (0.07, 0.5, 0.5). Here k is in the reciprocal axes of the conventional cell."], "on_the_method": {"known_error": "On compounds with a large volume per atom in our tests, it missed measured formation enthalpies by 0.06 eV per atom and volumes by 1.7% on average. Its competing phases and elements may have used any of our builds. Put on one zero, their energies agreed within 0.13 meV per atom in nine of ten, but about one magnetic run in fifty ended in another state."}}, "run_times": {"relaxation_and_ground_state": ["The learned potential PET-OMat, first guess at the structure, which DFT may not use (16 atoms): 13 s on 4 vCPUs (AMD EPYC).", "r²SCAN+rVV10 single point, 3 runs (16 atoms, 24 k-points): from 27 s (light settings) to 84 s (spin-polarised) on 4 vCPUs (Intel Xeon), summing to 2.7 min.", "r²SCAN+rVV10 single point, 2 runs (16 atoms, 96 k-points): 27 to 35 s each on 16 vCPUs (Intel Xeon).", "r²SCAN+rVV10 relaxation, 2 runs (16 atoms): 19 s (24 k-points, 8 steps) and 24 s (48 k-points, 2 steps) on 16 vCPUs (Intel Xeon).", "r²SCAN+rVV10 single point with band energies, 3 runs (16 atoms, 48 k-points): from 27 s (bands at 23 k-points) to 73 s (bands at 67 k-points) on 16 vCPUs (Intel Xeon), summing to 2.2 min.", "Together these used 75 vCPU-minutes."]}}